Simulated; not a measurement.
{"formula": "Tl4SrBr6", "space_group": "R-3c", "property": "orbital make-up of the electronic states", "method": {"name": "r²SCAN+rVV10, with Löwdin's projections of the states", "program": "our DFT code", "known_error": "In our tests on 61 crystals, our DFT code and VASP agreed within 0.05 eV on a centre and 1 point on a share nine times in ten, but another choice of orbitals often changes a share by 10 to 60% of itself, and typically moves a centre by 0.1 eV, or by 0.3 for an early metal's d and 0.7 for a metal's p."}, "notes": ["Our DFT code projects the states on free atoms' orbitals, made orthogonal by Löwdin's method, and our own script averages over energy, so counts and shares are approximate.", "A shell's centre is the mean energy of the middle 80% of its filled states, over all its element's atoms, and its marks are the means around their 10% and 90% points. Its count includes its share of the bonds, so a formally empty shell has one too.", "Energies are from the valence-band top, and states are counted down to −17 eV. A shell may have gaps between its marks, so its centre is a mean and needn't be a level. Weight in a distant band can pull a mark far out, and the centre too.", "The shares of the highest filled and the lowest empty state are means over any states that are degenerate with them. Those within 0.3 eV can differ, since a flatter band nearby can outweigh that state.", "The rest of the states lies in shells that aren't named, such as most elements' outer s, or in no orbital, as between the atoms. Most metals' empty p shells aren't projected on, so their neighbours' counts and shares take in part of that weight.", "The empty d shell of Sr is projected on for the shares, and not for the counts.", "The d shell of Sr is wide enough to take in part of the neighbours' states, so its weight in the filled states can be too high.", "These states are calculated without spin–orbit coupling, which would split Br 4p and Tl 6p.", "The remaining notes are on the crystal's structure and ground state.", "Without spin–orbit coupling, the gap in r²SCAN+rVV10 of a halide of Tl or Pb is typically about 10% too narrow.", "With spin–orbit coupling a gap in r²SCAN+rVV10 is usually too narrow, so it needn't be nearer the real one than the gap without."], "values": {"filled_shells": {"Tl 6s": {"electrons_per_atom": 2.0, "centre_eV": -3.64, "lower_mark_eV": -4.7, "upper_mark_eV": -0.6}, "Tl 6p": {"electrons_per_atom": 0.8, "centre_eV": null, "lower_mark_eV": null, "upper_mark_eV": -1.2}, "Br 4p": {"electrons_per_atom": 5.5, "centre_eV": -1.58, "lower_mark_eV": -3.1, "upper_mark_eV": -0.7}}, "shares_within_0.3_eV_of_the_valence_band_top_percent": {"Br 4p": 70, "Tl 6s": 27, "Tl 6p": 2, "the rest": 1}, "shares_within_0.3_eV_of_the_conduction_band_bottom_percent": {"Tl 6p": 78, "Br 4p": 5, "Sr 4d": 4, "Tl 6s": 1, "the rest": 12}, "shares_of_the_highest_filled_state_percent": {"Br 4p": 71, "Tl 6s": 28}, "shares_of_the_lowest_empty_state_percent": {"Tl 6p": 76, "Sr 4d": 6, "Br 4p": 4, "the rest": 14}}, "structure": {"cell": {"a": 12.897, "c": 15.873}, "sites": [["Tl", "6a", 0, 0, 0.25], ["Tl", "18e", 0.3795, 0, 0.25], ["Sr", "6b", 0, 0, 0], ["Br", "36f", 0.0352, 0.2041, 0.3904]], "relaxed_in": "r²SCAN+rVV10", "starting_structure": "a calculated one from the Alexandria database"}, "ground_state": {"method": "r²SCAN+rVV10", "program": "our DFT code", "energy_above_hull_meV_per_atom": 47, "magnetic_order": "none"}, "notes_on_the_results": {"notes": ["Part of Tl 6p lies far down, among the s bands, which pull its lower mark down to −13.8 eV, and can pull its centre too, which comes out at −3.83 eV, so neither is given as a value."]}, "run_times": {"this_property": ["Our DFT code, r²SCAN+rVV10 single point with density of states, 2 runs (22 atoms, 3×3×3 k-mesh, 6×6×6 k-mesh for the density of states): 52 to 56 s each on 16 vCPUs (Intel Xeon).", "Of these, the runs added for the analysis of the shells (methods run: r²SCAN+rVV10) used 14 vCPU-minutes.", "Of these, the runs added for the analysis of the band edges (methods run: r²SCAN+rVV10) used 15 vCPU-minutes.", "A calculation may also rest on runs that weren't added for it."]}}